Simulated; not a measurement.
{"material": "amorphous Y₅₇Si₂₉Al₁₄ oxide", "family": "amorphous high-κ oxides", "design": {"base": "Y", "second": "Si", "second_percent": 29, "third": "Al", "third_percent": 14, "fourth": null, "fourth_percent": 0, "nitrogen": 0}, "nominal_atomic_percent": {"Al": 5.29, "O": 62.19, "Si": 10.96, "Y": 21.55}, "method": "One cell of this glass, which learned potentials quenched from the melt and DFT then relaxed. One cell's values scatter about the glass's. Springs kept the hot anions from pairing. So fast a quench leaves more disorder than a real glass has, and the composition may really crystallise or unmix. VASP then calculated the cells in r²SCAN+rVV10 at one k-point, without spin. A cell counts as relaxed if no force is over 0.15 eV/Å. A learned potential proposes how the ions follow a strain or a field, and directions in which it slides are pinned. That can leave one cell's modulus a fifth too high. The moduli are Voigt's averages, an upper bound. Neighbours are counted within 1.32 times the cation's usual distance to its three nearest anions, and their means are over the cations. The mean bond length averages each kind of bond's median. The formation energy is from the elements' crystals and molecules, whose runs had their own cutoff and k-meshes, with no correction. The electrons' responses are plain r²SCAN's. The spectrum is of independent electrons on a finer mesh, with the empty bands raised by HSE06's shift. Tauc's line is fitted where α is 30,000 to 200,000 per cm, and no gap is given where it ends well below the cells' lowest transitions. The index is at 633 nm, from ε∞ in a finite field, with that spectrum's dispersion.", "check_against_measurements": {"summary": "Against measurements on dense films and bulk glasses of oxides and oxynitrides, this method's mean error, and its root-mean-square error in a change, were: density 1% low and 5% (45 cases); Young's modulus 18% low and 21% (29 cases); index 1% high and 3% (34 cases); dielectric constant κ 3% low and 37% (76 cases); Tauc gap 13% low and 23% (31 cases, and 1 with no value). Over amorphous materials of all sorts, they were 1% high and 2% for 50 bond lengths, and 1% high and 13% for 53 coordination numbers. No formation energy or thermal conductivity was compared.", "properties": {"density": {"bar": "met", "least_change_taken_as_resolved": "12%"}, "Young's modulus": {"bar": "missed, with an error in a change of 21% (23% among films), against a bar of 11% and 64% for predicting no change", "least_change_taken_as_resolved": "26%"}, "refractive index": {"bar": "missed, with an error in a change of 4.1% among films, against a bar of 3.5% and 19% for predicting no change", "least_change_taken_as_resolved": "7%"}, "dielectric constant κ": {"bar": "missed, with an error in a change of 37% (45% among films), against a bar of 15% and 90% for predicting no change", "least_change_taken_as_resolved": "57%"}, "Tauc gap": {"bar": "missed, with an error in a change of 23%, against a bar of 9% and 39% for predicting no change", "least_change_taken_as_resolved": "26%"}, "mean bond length": {"bar": "missed, with an error in a change of 2.7% among films, against a bar of 2% and 22% for predicting no change", "least_change_taken_as_resolved": "4%"}, "mean coordination number": {"bar": "missed, with an error in a change of 13% (15% among films), against a bar of 10% and 69% for predicting no change", "least_change_taken_as_resolved": "17%"}}}, "atoms_in_the_cell": {"Al": 6, "O": 64, "Si": 11, "Y": 22}, "density_g_per_cm3": 4.088, "youngs_modulus_gpa": 103.261, "mean_coordination": 5.333, "mean_bond_length_angstrom": 2.103, "formation_energy_ev_per_atom": -3.53, "bulk_modulus_gpa": 84.991, "shear_modulus_gpa": 39.792, "failures": [], "structure_from_the_learned_potential": {"cubic_cell_side_angstrom": 11.192, "positions_angstrom": {"Al": [[10.371, 9.105, 10.592], [7.561, 9.549, 9.475], [3.561, 0.917, 5.922], [10.676, 2.084, 0.504], [6.838, 0.362, 7.03], [4.817, 2.253, 10.69]], "O": [[9.996, 6.088, 1.28], [5.212, 7.249, 8.097], [3.555, 7.951, 2.653], [3.479, 9.239, 8.457], [3.87, 9.24, 0.197], [2.069, 4.437, 9.728], [9.619, 3.511, 8.506], [9.39, 6.072, 7.813], [3.417, 7.768, 6.318], [7.248, 1.947, 7.673], [6.669, 9.793, 10.97], [2.188, 1.958, 2.043], [7.472, 5.373, 2.775], [2.273, 6.332, 4.379], [5.211, 0.819, 6.436], [10.562, 0.429, 1.018], [9.685, 8.761, 1.027], [10.392, 7.685, 9.472], [6.688, 1.122, 4.213], [6.124, 6.986, 0.75], [0.904, 9.372, 7.6], [3.906, 0.83, 0.106], [0.84, 9.485, 10.775], [2.597, 10.766, 6.418], [9.023, 2.349, 0.017], [6.085, 11.1, 2.039], [4.21, 3.283, 0.762], [10.906, 3.402, 1.69], [8.534, 10.804, 2.888], [9.897, 2.796, 6.06], [0.286, 7.977, 2.672], [8.993, 7.475, 3.322], [9.146, 10.231, 9.894], [1.794, 6.379, 11.176], [7.56, 6.649, 5.287], [3.165, 5.33, 2.122], [6.551, 9.512, 4.048], [0.959, 2.216, 10.74], [6.86, 3.561, 5.263], [3.037, 2.441, 6.64], [10.646, 9.526, 5.028], [5.776, 3.109, 2.854], [6.527, 10.398, 8.364], [4.355, 5.622, 10.509], [0.01, 1.301, 7.867], [0.384, 1.071, 3.913], [9.225, 8.66, 7.225], [7.798, 7.808, 9.196], [8.231, 10.859, 6.165], [3.207, 1.174, 4.189], [4.221, 4.872, 6.394], [1.484, 3.323, 4.164], [0.751, 3.766, 7.49], [8.394, 2.772, 3.073], [6.426, 1.504, 10.73], [2.408, 0.154, 9.061], [9.464, 5.062, 4.513], [6.773, 4.626, 8.131], [2.642, 6.754, 8.726], [4.37, 2.589, 9.068], [7.103, 4.499, 11.082], [0.844, 6.325, 6.619], [4.948, 6.13, 3.744], [1.726, 10.322, 2.116]], "Si": [[6.991, 10.931, 3.404], [9.186, 7.553, 8.374], [8.321, 6.06, 3.937], [1.797, 1.805, 3.616], [3.425, 6.451, 3.263], [10.07, 7.494, 2.006], [2.855, 5.831, 10.088], [6.968, 2.725, 3.88], [10.636, 2.755, 7.498], [3.7, 7.723, 7.901], [2.245, 10.219, 7.897]], "Y": [[7.68, 2.948, 9.533], [5.47, 8.766, 1.582], [1.897, 3.961, 0.96], [8.762, 4.32, 1.306], [10.393, 3.072, 3.945], [2.172, 4.59, 5.841], [10.913, 10.356, 2.856], [8.439, 8.912, 5.12], [0.336, 5.795, 8.573], [4.438, 1.495, 2.233], [1.725, 0.179, 0.237], [2.15, 2.374, 8.715], [8.113, 0.237, 0.613], [5.297, 3.072, 7.106], [8.405, 4.459, 6.623], [10.319, 10.63, 6.968], [6.325, 6.196, 9.816], [5.334, 6.517, 5.841], [1.279, 8.036, 5.485], [2.022, 8.333, 1.106], [5.43, 5.056, 1.606], [4.773, 10.532, 9.926]]}}, "structure_relaxed_by_dft": {"cubic_cell_side_angstrom": 11.191, "positions_angstrom": {"Al": [[10.374, 9.11, 10.576], [7.564, 9.552, 9.473], [3.564, 0.909, 5.921], [10.674, 2.09, 0.498], [6.841, 0.358, 7.024], [4.822, 2.262, 10.696]], "O": [[9.953, 6.091, 1.231], [5.227, 7.256, 8.099], [3.569, 7.957, 2.655], [3.484, 9.243, 8.458], [3.882, 9.24, 0.187], [2.076, 4.435, 9.722], [9.625, 3.51, 8.514], [9.38, 6.059, 7.827], [3.422, 7.766, 6.317], [7.259, 1.945, 7.664], [6.678, 9.794, 10.972], [2.181, 1.957, 2.049], [7.458, 5.369, 2.776], [2.252, 6.344, 4.38], [5.213, 0.808, 6.438], [10.565, 0.432, 1.019], [9.651, 8.771, 0.996], [10.396, 7.684, 9.466], [6.701, 1.127, 4.23], [6.122, 6.985, 0.751], [0.898, 9.369, 7.612], [3.902, 0.839, 0.103], [0.843, 9.484, 10.784], [2.591, 10.766, 6.424], [9.015, 2.343, 0.017], [6.096, 11.107, 2.049], [4.198, 3.281, 0.77], [10.897, 3.402, 1.688], [8.542, 10.796, 2.902], [9.899, 2.796, 6.057], [0.273, 7.978, 2.617], [8.991, 7.474, 3.297], [9.155, 10.234, 9.869], [1.779, 6.382, 11.162], [7.577, 6.649, 5.28], [3.154, 5.345, 2.126], [6.556, 9.516, 4.071], [0.961, 2.224, 10.738], [6.849, 3.581, 5.262], [3.046, 2.437, 6.637], [10.655, 9.522, 5.021], [5.755, 3.103, 2.862], [6.528, 10.401, 8.365], [4.352, 5.631, 10.518], [0.007, 1.289, 7.868], [0.382, 1.062, 3.917], [9.233, 8.645, 7.207], [7.796, 7.813, 9.193], [8.237, 10.856, 6.164], [3.212, 1.172, 4.193], [4.217, 4.873, 6.42], [1.479, 3.323, 4.178], [0.759, 3.756, 7.493], [8.383, 2.774, 3.07], [6.423, 1.499, 10.737], [2.407, 0.159, 9.067], [9.471, 5.058, 4.489], [6.772, 4.629, 8.123], [2.656, 6.757, 8.721], [4.381, 2.592, 9.072], [7.074, 4.478, 11.084], [0.843, 6.323, 6.645], [4.934, 6.12, 3.772], [1.748, 10.323, 2.118]], "Si": [[6.998, 10.933, 3.422], [9.184, 7.55, 8.37], [8.326, 6.063, 3.923], [1.796, 1.804, 3.627], [3.42, 6.461, 3.275], [10.047, 7.498, 1.965], [2.853, 5.835, 10.084], [6.958, 2.731, 3.884], [10.64, 2.751, 7.499], [3.71, 7.726, 7.9], [2.242, 10.219, 7.906]], "Y": [[7.678, 2.943, 9.529], [5.482, 8.769, 1.581], [1.907, 3.956, 0.961], [8.744, 4.31, 1.303], [10.387, 3.065, 3.941], [2.175, 4.596, 5.852], [10.924, 10.35, 2.852], [8.453, 8.91, 5.109], [0.326, 5.774, 8.594], [4.43, 1.483, 2.227], [1.722, 0.186, 0.241], [2.164, 2.378, 8.716], [8.117, 0.239, 0.621], [5.3, 3.071, 7.107], [8.408, 4.461, 6.622], [10.317, 10.63, 6.967], [6.327, 6.195, 9.823], [5.362, 6.499, 5.857], [1.271, 8.037, 5.504], [2.039, 8.332, 1.098], [5.417, 5.052, 1.609], [4.778, 10.546, 9.923]]}}, "run_times": ["melt and quench on the learned potential PET-MAD-S 1.6 (with VASP's single points, to correct its pressure), 6 runs (98 to 103 atoms): 4,275 to 8,109 s each on 4 vCPUs (AMD EPYC, Intel Xeon).", "r²SCAN+rVV10 relaxation in VASP, 6 runs (98 to 103 atoms): 344 to 2,170 s each on 16 vCPUs (AMD EPYC).", "r²SCAN response to a field in VASP, 4 runs (98 to 103 atoms): 2,035 to 2,442 s each on 16 vCPUs (AMD EPYC, Intel Xeon).", "r²SCAN+rVV10 force constants in VASP, 4 runs (98 to 103 atoms): 468 to 758 s each on 16 vCPUs (AMD EPYC, Intel Xeon).", "r²SCAN+rVV10 elastic constants in VASP, 6 runs (98 to 103 atoms): 618 to 1,063 s each on 16 vCPUs (AMD EPYC).", "HSE06 levels in VASP, 4 runs (98 to 103 atoms): 180 to 297 s each on 16 vCPUs (AMD EPYC).", "r²SCAN optical spectrum in VASP, 4 runs (98 to 103 atoms): 568 to 1,059 s each on 16 vCPUs (AMD EPYC, Intel Xeon)."]}